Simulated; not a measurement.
{"formula": "ZrZn", "space_group": "Pnma", "property": "orbital make-up of the electronic states", "method": {"name": "r²SCAN, with Löwdin's projections of the states", "program": "our DFT code", "known_error": "In our tests on 61 crystals, our DFT code and VASP agreed within 0.05 eV on a centre and 1 point on a share nine times in ten, but another choice of orbitals often changes a share by 10 to 60% of itself, and typically moves a centre by 0.1 eV, or by 0.3 for an early metal's d and 0.7 for a metal's p."}, "notes": ["Our DFT code projects the states on free atoms' orbitals, made orthogonal by Löwdin's method, and our own script averages over energy, so counts and shares are approximate.", "A shell's centre is the mean energy of the middle 80% of its filled states, over all its element's atoms, and its marks are the means around their 10% and 90% points. Its count includes its share of the bonds, so a formally empty shell has one too.", "In our tests against measurement (in arXiv:1505.05245 and arXiv:2007.11150), r²SCAN put the d states of Zn and Cd 1.6 to 3.2 eV too high.", "Energies are from the Fermi level, and states are counted down to −17 eV. A shell may have gaps between its marks, so its centre is a mean and needn't be a level. Weight in a distant band can pull a mark far out, and the centre too.", "Densities of states are of both spins, and are converged to about 5%, except beside narrow peaks and in dips. Those at the Fermi level are averaged over about 0.1 eV, so beside a steep edge they take in its tail.", "The rest of the states lies in shells that aren't named, such as most elements' outer s, or in no orbital, as between the atoms. Most metals' empty p shells aren't projected on, so their neighbours' counts and shares take in part of that weight."], "values": {"filled_shells": {"Zr 4d": {"electrons_per_atom": 3.4, "centre_eV": -1.58, "lower_mark_eV": -4.8, "upper_mark_eV": -0.3}, "Zn 3d": {"electrons_per_atom": 9.9, "centre_eV": -7.27, "lower_mark_eV": -7.5, "upper_mark_eV": -7.0}}, "states_at_the_fermi_level_per_eV_per_atom": 0.55, "mean_states_per_eV_per_atom_in_ranges_from_the_fermi_level": {"−1.5 to 0 eV": 0.9, "−0.3 to 0 eV": 0.68, "0 to 0.3 eV": 0.47, "0 to 1.5 eV": 0.68}, "shares_at_the_fermi_level_percent": {"Zr 4d": 78, "Zn 3d": 2, "the rest": 20}, "states_at_the_fermi_level_per_eV_per_atom_of_its_element": {"Zr 4d": 0.87, "Zn 3d": 0.018}}, "structure": {"cell": {"a": 5.969, "b": 4.403, "c": 5.67}, "sites": [["Zr", "4c", 0.1472, 0.25, 0.1301], ["Zn", "4c", 0.0686, 0.25, 0.6272]], "relaxed_in": "r²SCAN", "starting_structure": "a calculated one from the Alexandria database"}, "ground_state": {"method": "r²SCAN", "program": "our DFT code", "energy_above_hull_meV_per_atom": 48, "magnetic_order": "none"}, "notes_on_the_results": {"notes": ["Within 1.5 eV of the Fermi level the density of states, per eV and atom and averaged over about 0.1 eV, is highest (1.16) at −0.95 eV. It stays above half of that from −1.63 to −0.08 eV, which reaches beyond those 1.5 eV. Within 1.5 eV of the Fermi level it is lowest (0.41) at +0.85 eV.", "The remaining notes are on the crystal's structure and ground state.", "The crystal lies 48 meV per atom above another structure of this formula, a measured one (COD 1540230) in space group Pm-3m."]}, "run_times": {"this_property": ["Our DFT code, r²SCAN single point with density of states (8 atoms, 288 k-points, 1,980-point k-mesh for the density of states): 16 s on 16 vCPUs (Intel Xeon)."]}}